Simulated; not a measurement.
{"reaction": "P(NiPr2)3 → P(NiPr2)2 + NiPr2", "what": "Loss of NiPr2 from tris(diisopropylamino)phosphine as a radical, in the gas", "ligands": {"NiPr2": "diisopropylamido"}, "about": "Each species is calculated as one uncharged molecule in vacuum, in its lowest form found, whatever its form in a real solid, liquid or vapour. Molecules are chosen to fill series, and some have never been made.", "series": ["Loss of NiPr2 from M(NiPr2)3 as a radical, in the gas", "Loss of X from PX3 as a radical, in the gas", "Loss of NiPr2 from P(NiPr2)Z2 as a radical, in the gas"], "method": {"program": "The DFT code, in Gaussian basis sets, with all electrons and scalar relativity (X2C).", "structures": "Shapes, conformers and spins were searched with the learned potential OrbMol-v2. The lowest few of each spin were then relaxed in PBE0-D3(BJ), which also gave the harmonic vibrations. That used x2c-TZVPPall on C and H, and the energies' basis on other atoms.", "energies": "Single points on those structures, each with a search for lower electronic states, in x2c-TZVPPall (quadruple zeta from K on) with added diffuse functions, and with no counterpoise correction. Open shells are unrestricted, and so is a singlet where that lowers it. Each species has the spin that is lowest in ωB97M-V, which is the main method. ωB97M(2) is a double hybrid.", "thermal_terms": "An ideal gas at 1 bar, of rigid rotors with PBE0-D3(BJ)'s unscaled harmonic vibrations. The entropy of modes under about 100 cm⁻¹ is damped by Grimme's formula. Only one conformer counts, so entropies and free energies of floppy molecules are rough. All the methods share these terms, and the spin–orbit shift.", "charges_and_bond_orders": "Intrinsic charges and spin populations come from the DFT code's own form of intrinsic atomic orbitals, and bond orders are Wiberg–Mayer indices in similar orbitals.", "spin_orbit_coupling": "Only degenerate radicals' first-order lowering is counted, from their PBE0 orbitals, or for a free atom from the DFT code's built-in PBE atom."}, "check_against_measurements": "This reaction counts as unchecked, as the check had too few cases like it. On 36 measured main-group bond enthalpies (nearly all to H, halogens or alkyls, and none of them to Ga or In), ωB97M-V is off by a mean of 10 kJ/mol (3.1%), and passes the marks that were set beforehand.", "check_of_the_search": "Of 139 random reactions that were searched again, with 2.5 times the effort and other random starts, 0 of 263 species and 2 of 32 saddles came out over 4 kJ/mol lower. The largest fall in a barrier was 41 kJ/mol (13%). The reaction enthalpies moved by a mean of 0.1 kJ/mol (0.04%). That leaves out 1 whose repeat hadn't ended.", "products_less_reactants": {"enthalpy_at_298_K_kJ_per_mol": {"ωB97M-V": 254.1, "PBE0-D3(BJ)": 229.7, "r²SCAN-D4": 203.3, "ωB97M(2)": 248.3}, "agreement": "The 4 values agree on its sign. They span 51 kJ/mol, or 20% of ωB97M-V's.", "its_parts_kJ_per_mol": {"ωB97M-V electronic energy": 268.1, "spin–orbit shift": 0.0, "PBE0-D3(BJ) zero-point energy": -17.5, "heating to 298 K": 3.5}, "PBE0-D3(BJ)_entropy_at_298_K_J_per_mol_K": 248, "ωB97M-V_Gibbs_energy_at_1_bar_kJ_per_mol": {"298 K": 180, "500 K": 131, "700 K": 83}, "D3(BJ)_dispersion's_part_of_PBE0's_value_kJ_per_mol": 54.7}, "the_broken_bond_in_PBE0-D3(BJ)": {"ligand": "NiPr2", "distances_Å": {"P–N": 1.71}, "bond_order": 0.9, "relaxed_force_constant_N_per_m": 341, "ligand's_intrinsic_charge_e": -0.3, "ligand's_Bader_charge_e": -0.71, "electronic_energy_to_part_the_unrelaxed_fragments_kJ_per_mol": 295, "their_relaxation_afterwards_kJ_per_mol": {"the rest": -29, "the ligand": -23}}, "ceilings_on_the_rate": {"method": "A rough ceiling, as no path was searched: the equilibrium constant, times the rate at which the two products would rejoin if every collision of hard spheres 5 Å across did so, and at most kT/h. A barrier to rejoining, a change of spin or the need to line up makes the real rate lower, perhaps by powers of ten. It's the forward rate alone, in the high-pressure limit, so a small molecule at a reactor's pressure can be far slower, and a surface far faster. The rates aren't checked against measurements, and an error of 10 kJ/mol changes one 8-fold at 300 °C. The methods share their entropies, whose error can be tenfold too, and isn't in the spread.", "200 °C": {"log10_of_the_rate_per_s": {"ωB97M-V": -5.5, "PBE0-D3(BJ)": -2.8, "r²SCAN-D4": 0.1, "ωB97M(2)": -4.9}, "spread_across_methods_in_powers_of_ten": 5.6, "in_ωB97M-V": {"set_by": "the products' parting", "ΔH_kJ_per_mol": 253, "log10_of_the_prefactor_of_exp(−ΔH/RT)_per_s": 22.4}}, "300 °C": {"log10_of_the_rate_per_s": {"ωB97M-V": -0.7, "PBE0-D3(BJ)": 1.5, "r²SCAN-D4": 3.9, "ωB97M(2)": -0.2}, "spread_across_methods_in_powers_of_ten": 4.6, "in_ωB97M-V": {"set_by": "the products' parting", "ΔH_kJ_per_mol": 252, "log10_of_the_prefactor_of_exp(−ΔH/RT)_per_s": 22.2}}, "400 °C": {"log10_of_the_rate_per_s": {"ωB97M-V": 2.7, "PBE0-D3(BJ)": 4.5, "r²SCAN-D4": 6.6, "ωB97M(2)": 3.1}, "spread_across_methods_in_powers_of_ten": 3.9, "in_ωB97M-V": {"set_by": "the products' parting", "ΔH_kJ_per_mol": 250, "log10_of_the_prefactor_of_exp(−ΔH/RT)_per_s": 22.1}}}, "species": [{"species": "P(NiPr2)3", "name": "tris(diisopropylamino)phosphine", "formula": "C18H42N3P", "spin": "singlet", "starts_relaxed": {"by the learned potential": 48, "by DFT, until clearly higher": 1}, "in_PBE0-D3(BJ)": {"bonds_to_the_centre": [{"ligand": "NiPr2", "count": 3, "distances_Å": {"P–N": 1.71}, "bond_order": 0.9, "relaxed_force_constant_N_per_m": 341, "ligand's_intrinsic_charge_e": -0.3}], "angles_degrees": {"N–P–N": [105]}, "centre's_charge_e": {"intrinsic": 0.88, "Bader": 2.14}, "dipole_moment_D": 1.38, "highest_filled_level_eV": -5.02, "orbital_gap_eV": 4.8, "zero_point_energy_kJ_per_mol": 1547.2, "entropy_at_298_K_J_per_mol_K": 741, "strongest_harmonic_infrared_bands_[cm⁻¹,km/mol]": [[974, 165], [1238, 198], [3050, 264], [3125, 152], [3128, 200]], "atoms_Å": "P 0.000 0.000 0.000; C 2.930 2.465 1.000; C 1.625 2.298 0.226; C 0.957 3.654 0.021; N 0.733 1.308 0.822; C 0.219 1.643 2.156; C 0.513 0.569 3.191; C -1.261 2.006 2.173; H 2.757 2.894 1.990; H 3.601 3.144 0.467; H 3.440 1.512 1.134; H 1.881 1.921 -0.764; H 0.694 4.117 0.974; H 1.632 4.338 -0.498; H 0.048 3.549 -0.569; H 0.767 2.536 2.464; H 1.581 0.355 3.242; H -0.009 -0.356 2.945; H 0.180 0.890 4.181; H -1.475 2.817 1.477; H -1.870 1.144 1.895; H -1.562 2.324 3.174; C 3.315 -1.710 -1.322; C 2.647 -0.966 -0.168; C 3.370 -1.268 1.141; N 1.210 -1.205 -0.093; C 0.814 -2.587 0.207; C -0.129 -3.172 -0.832; C 0.242 -2.774 1.607; H 4.368 -1.428 -1.394; H 2.833 -1.488 -2.273; H 3.280 -2.792 -1.174; H 2.771 0.100 -0.356; H 4.427 -1.000 1.065; H 2.928 -0.706 1.962; H 3.320 -2.330 1.389; H 1.736 -3.171 0.161; H -0.338 -4.221 -0.610; H 0.304 -3.113 -1.831; H -1.077 -2.635 -0.838; H 0.936 -2.411 2.366; H -0.698 -2.230 1.713; H 0.046 -3.831 1.798; C 0.932 1.935 -3.325; C 0.814 0.574 -2.642; C 0.640 -0.524 -3.685; N -0.214 0.544 -1.607; C -1.592 0.734 -2.079; C -2.443 -0.529 -2.023; C -2.304 1.884 -1.384; H 1.773 1.935 -4.022; H 1.085 2.733 -2.600; H 0.035 2.173 -3.900; H 1.760 0.382 -2.138; H 1.473 -0.515 -4.393; H 0.600 -1.503 -3.210; H -0.278 -0.387 -4.261; H -1.504 1.009 -3.133; H -3.425 -0.344 -2.462; H -2.589 -0.846 -0.988; H -1.970 -1.345 -2.569; H -3.296 2.036 -1.816; H -1.740 2.812 -1.484; H -2.429 1.673 -0.322"}}, {"species": "P(NiPr2)2", "name": "bis(diisopropylamido)phosphorus", "formula": "C12H28N2P", "spin": "doublet", "⟨S²⟩_in_ωB97M-V": 0.753, "starts_relaxed": {"by the learned potential": 48, "by DFT, until clearly higher": 1}, "in_PBE0-D3(BJ)": {"bonds_to_the_centre": [{"ligand": "NiPr2", "count": 2, "distances_Å": {"P–N": 1.7}, "bond_order": 1.03, "relaxed_force_constant_N_per_m": 384, "ligand's_intrinsic_charge_e": -0.23}], "angles_degrees": {"N–P–N": [101]}, "centre's_charge_e": {"intrinsic": 0.46, "Bader": 1.34}, "centre's_intrinsic_spin_population": 0.73, "dipole_moment_D": 1.71, "highest_filled_level_eV": -4.23, "orbital_gap_eV": 2.97, "zero_point_energy_kJ_per_mol": 1027.1, "entropy_at_298_K_J_per_mol_K": 600, "strongest_harmonic_infrared_bands_[cm⁻¹,km/mol]": [[978, 112], [1214, 153], [3044, 152], [3124, 307], [3134, 95]], "atoms_Å": "P 0.000 0.000 0.000; C 2.710 0.441 -2.844; C 1.830 -0.478 -2.007; C 2.402 -1.889 -1.939; N 1.557 0.071 -0.680; C 2.697 0.300 0.209; C 2.693 -0.608 1.434; C 2.788 1.765 0.610; H 2.810 0.046 -3.857; H 3.716 0.528 -2.428; H 2.282 1.442 -2.908; H 0.854 -0.536 -2.494; H 2.521 -2.304 -2.942; H 1.736 -2.542 -1.372; H 3.384 -1.900 -1.459; H 3.591 0.056 -0.371; H 1.837 -0.392 2.077; H 2.640 -1.658 1.141; H 3.601 -0.458 2.022; H 2.864 2.403 -0.272; H 1.894 2.056 1.166; H 3.659 1.945 1.244; C -1.378 3.138 -1.155; C -0.572 2.014 -1.794; C -0.672 2.050 -3.312; N -0.920 0.704 -1.245; C -2.278 0.210 -1.473; C -3.104 0.114 -0.195; C -2.256 -1.118 -2.216; H -2.443 3.048 -1.385; H -1.260 3.122 -0.070; H -1.043 4.110 -1.524; H 0.477 2.162 -1.528; H -1.703 1.934 -3.654; H -0.075 1.258 -3.764; H -0.312 3.009 -3.691; H -2.767 0.945 -2.118; H -2.685 -0.633 0.484; H -3.127 1.071 0.327; H -4.130 -0.181 -0.425; H -1.725 -1.022 -3.164; H -3.269 -1.471 -2.420; H -1.744 -1.873 -1.615"}}, {"species": "NiPr2", "name": "diisopropylaminyl radical", "formula": "C6H14N", "smiles": "CC(C)[N]C(C)C", "spin": "doublet", "⟨S²⟩_in_ωB97M-V": 0.754}], "run_times": ["search over shapes, conformers and spins, with the learned potential OrbMol-v2, 3 runs (21 to 64 atoms): 61 to 720 s each on 4 vCPUs (AMD EPYC).", "PBE0-D3(BJ) relaxations and vibrations, in the DFT code (64 atoms): 652 s on 32 vCPUs (AMD EPYC).", "single points in four functionals, with PBE0's charges and bond orders, in the DFT code (64 atoms): 464 s on 32 vCPUs (AMD EPYC).", "PBE0-D3(BJ) relaxations and vibrations, in the DFT code (43 atoms): 580 s on 16 vCPUs (AMD EPYC).", "single points in four functionals, with PBE0's charges and bond orders, in the DFT code (43 atoms): 305 s on 16 vCPUs (AMD EPYC).", "PBE0-D3(BJ) relaxations and vibrations, in the DFT code (21 atoms): 71 s on 8 vCPUs (AMD EPYC).", "single points in four functionals, with PBE0's charges and bond orders, in the DFT code (21 atoms): 65 s on 8 vCPUs (AMD EPYC).", "PBE0-D3(BJ) single points of the two unrelaxed fragments, in the DFT code (43 atoms): 26 s on 16 vCPUs (AMD EPYC)."]}